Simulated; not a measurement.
{"formula": "YAuSb", "space_group": "P6_3/mmc", "property": "relaxed structure and formation energy", "method": {"name": "r²SCAN", "program": "our DFT code", "known_error": "On compounds other than oxides and halides in our tests, it missed measured formation enthalpies by 0.06 eV per atom and volumes by 1.6% on average. Its competing phases and elements may have used any of our builds. Put on one zero, their energies agreed within 0.13 meV per atom in nine of ten, but about one magnetic run in fifty ended in another state."}, "notes": ["A learned potential took the relaxation's first steps, and DFT finished it. No distortion of lower symmetry was looked for, except any that an order of spins or orbitals brings, so the crystal may be unstable against one.", "The values with spin–orbit coupling rest on a further run, with no atom moved. All the others leave it out. In our tests on six compounds, our DFT code and VASP differed by 0.01 eV per atom on average in the coupling's effect on the formation energy.", "The hull is built from a list of measured and predicted phases of these elements, in the same method. Most of those were relaxed by a learned potential and then loosely by DFT, which in a few left the potential's cell as it was.", "In our tests the cohesive energies of 22 transition metals missed by 0.4 eV per atom on average, and a compound carries its elements' errors in proportion.", "A label such as Y1 counts that element's sites, in the structure's order.", "The formation energy is relative to hcp Y (ferromagnetic in r²SCAN, unlike the real metal; the moments lower that metal by about 40 meV per Y atom), fcc Au and rhombohedral Sb.", "Our list of phases has no other structure of this formula, so none was compared."], "caution": "Some of these results are doubtful; see the notes after them.", "structure": {"cell": {"a": 4.529, "c": 16.618}, "sites": [["Y", "2a", 0, 0, 0], ["Y", "2b", 0, 0, 0.25], ["Au", "4f", "1/3", "2/3", 0.1644], ["Sb", "4f", "1/3", "2/3", 0.6067]], "relaxed_in": "r²SCAN", "before_relaxation": {"source": "a calculated one, made by putting other elements into a structure from the Materials Project or the Crystallography Open Database and relaxing it with the learned potential PET-OMat", "space_group": "P6_3/mmc", "cell": {"a": 4.59, "c": 16.235}, "sites": [["Y", "2a", 0, 0, 0], ["Y", "2b", 0, 0, 0.25], ["Au", "4f", "1/3", "2/3", 0.1621], ["Sb", "4f", "1/3", "2/3", 0.6062]]}}, "values": {"formation_energy_eV_per_atom": -0.986, "energy_above_hull_meV_per_atom": 12, "cohesive_energy_eV_per_atom": 4.35, "band_gap_eV": 0.0, "states_at_fermi_level_per_eV_per_atom": 0.04, "unenhanced_sommerfeld_coefficient_mJ_per_K2_per_mol_of_atoms": 0.09, "density_g_per_cm3": 9.17, "volume_Å3_per_atom": 24.6, "magnetic_order": "none", "formation_energy_with_spin_orbit_eV_per_atom": -0.998, "band_gap_with_spin_orbit_eV": 0.0, "states_at_fermi_level_with_spin_orbit_per_eV_per_atom": 0.04, "dimensions_of_bonding": 3, "is_polar": false, "nearest_neighbours_Å": {"Au–Sb": 2.78, "Y–Au": 2.98, "Y–Sb": 3.16}, "neighbours": {"Y1": "6 Sb at 3.16 Å [octahedron]", "Y2": "6 Au at 2.98 Å and 6 Sb at 3.54 Å", "Au": "3 Sb at 2.78 Å, 1 Au at 2.85 Å and 3 Y at 2.98 Å", "Sb": "3 Au at 2.78 Å and 6 Y (3 at 3.16 and 3 at 3.54 Å)"}, "lowest_mixture_of_other_formulas": [{"formula": "Y3Au3Sb4", "space_group": "I-43d", "share_of_atoms": 0.556, "formation_energy_eV_per_atom": -0.932, "structure_is_from": "the Materials Project"}, {"formula": "YAu3", "space_group": "Pmmn", "share_of_atoms": 0.222, "formation_energy_eV_per_atom": -0.759, "structure_is_from": "the Materials Project"}, {"formula": "YSb", "space_group": "Fm-3m", "share_of_atoms": 0.222, "formation_energy_eV_per_atom": -1.399, "structure_is_from": "the Materials Project"}], "energy_above_that_mixture_meV_per_atom": 12}, "notes_on_the_results": {"notes": ["The states at the Fermi level are averaged over about 0.1 eV. Its bands overlap so little that this average may be what gives it most of them, so they and the Sommerfeld coefficient are only rough.", "The relaxed crystal is itself among the listed phases, one built by analogy.", "No lower state came from starting with parallel spins.", "It has no gap, as the valence and conduction bands overlap, by at least 0.14 eV.", "With spin–orbit coupling it has no gap, as the valence and conduction bands overlap by at least 0.05 eV. Without it there is none, as they overlap by at least 0.14 eV. The two overlaps come from different k-points, so a change in them needn't all be the coupling's.", "Its bands, in r²SCAN, touch or overlap only slightly, and that functional can close a real gap."]}, "run_times": {"relaxation_and_ground_state": ["Our DFT code, r²SCAN single point, 4 runs (12 atoms): from 6 s (192 k-points, light settings) to 15 s (363 k-points) on 4 vCPUs, summing to 47 s.", "Our DFT code, r²SCAN single point (12 atoms, 192 k-points, spin-polarised, light settings): 9 s on 16 vCPUs (AMD EPYC).", "Our DFT code, r²SCAN relaxation (12 atoms, 192 k-points, 4 steps): 15 s on 4 vCPUs (Intel Xeon 6975P-C).", "Our DFT code, r²SCAN single point with band energies, 3 runs (12 atoms, 243 k-points): from 24 s (bands at 21 k-points) to 40 s (bands at 27 k-points) on 4 vCPUs, summing to 90 s.", "Our DFT code, r²SCAN single point with band energies (12 atoms, 243 k-points, bands at 250 k-points): 26 s on 16 vCPUs (Intel Xeon).", "Our DFT code, r²SCAN single point with density of states (12 atoms, 98 k-points, 784-point k-mesh for the density of states): 20 s on 4 vCPUs (Intel Xeon 6975P-C).", "Our DFT code, r²SCAN+SOC single point with density of states (12 atoms, 98 k-points, 784-point k-mesh for the density of states): 9 s on one H100 GPU.", "Our DFT code, r²SCAN+SOC single point with band energies (12 atoms, 98 k-points, bands at 10 k-points): 11 s on 16 vCPUs (AMD EPYC).", "Together these used 24 vCPU-minutes and 9 s of an H100."]}}